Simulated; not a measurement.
{"formula": "As2S3", "space_group": "P2_1/c", "property": "the gap and the moments in a hybrid functional", "method": {"name": "a hybrid functional, starting from the crystal as relaxed in r²SCAN+rVV10", "program": "dft", "settings": {"hybrid": "B3LYP"}, "run_in": "B3LYP", "as_run": ["The DFT code calculated the crystal as relaxed in r²SCAN+rVV10, with no atom moved, in B3LYP, which has 20% exact exchange at every range, with parameters fitted to molecules."], "in_general": "Bands and any moments are made self-consistent in the hybrid from the ground state's magnetic order, with atoms held and without spin–orbit coupling. The less a crystal screens, the more exact exchange it needs. In our tests against 125 nonmagnetic solids' measured gaps, HSE06 was mostly nearer where PBE0 gave under 5 eV, which averaged 0.5 too wide. PBE0 was nearer above. Beyond 6.5 eV both fell short. The DFT code gives the levels and the moments, and our own scripts find the band edges among them."}, "notes": ["The DFT code calculated the crystal as relaxed in r²SCAN+rVV10, with no atom moved, in B3LYP, which has 20% exact exchange at every range, with parameters fitted to molecules."], "structure": {"cell": {"a": 4.28, "b": 9.634, "c": 12.196, "beta": 110.06}, "sites": [["As", "4e", 0.0988, 0.3074, 0.2342], ["As", "4e", 0.3759, 0.179, 0.0129], ["S", "4e", 0.0572, 0.706, 0.1224], ["S", "4e", 0.1669, 0.1027, 0.1516], ["S", "4e", 0.3868, 0.6222, 0.9006]], "relaxed_in": "r²SCAN+rVV10", "starting_structure": "a measured one from the Crystallography Open Database"}, "values": {"band_gap_by_B3LYP_in_eV": 3.13}, "notes_on_the_results": {"notes": ["Band gap (B3LYP): 3.13 eV, indirect, from the zone-boundary point k = (0.5, 0, 0) to a point near k = (0.07, 0.29, −0.31). The least direct gap is 3.37 eV, at Γ. r²SCAN+rVV10's own gap is 2.08 eV, and its least direct gap is 2.35 eV. Here k is in the reciprocal axes of the conventional cell."]}, "run_times": {"this_calculation": ["B3LYP single point with band energies (20 atoms, 24 k-points, bands at 5 k-points): 4.8 min on 16 vCPUs (Intel Xeon)."]}}